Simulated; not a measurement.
{"formula": "Nb4ZnC2S", "space_group": "P-6m2", "property": "Bader charges", "method": {"name": "r²SCAN, with Bader's analysis of the density", "program": "our DFT code", "known_error": "In our tests on over 100 crystals, our DFT code's and VASP's mean charges of an element differed by 0.01 e in the median, and by about 0.3 e at most, in perchlorates, where our DFT code's match a calculation with all the electrons."}, "notes": ["Sites are numbered by element in the order of the structure's list, and are given only where an element's atoms differ by 0.05 e or more.", "A Bader charge is not an oxidation state: in a salt it's usually smaller, and in an alloy it also counts how the atoms share the space.", "Our own script averages the atoms' charges, and gives any maximum of the density on a bond between two like atoms of a non-metal or metalloid to those atoms.", "Electrons between the atoms, as in an electride, count as an atom's unless the density has a maximum there."], "structure": {"cell": {"a": 3.23, "c": 12.505}, "sites": [["Nb", "2g", 0, 0, 0.3581], ["Nb", "2h", "1/3", "2/3", 0.1729], ["Zn", "1a", 0, 0, 0], ["C", "2i", "2/3", "1/3", 0.2611], ["S", "1d", "1/3", "2/3", 0.5]], "relaxed_in": "r²SCAN", "starting_structure": "a calculated one from the Open Quantum Materials Database"}, "values": {"mean_charges_e": {"Nb": 1.42, "Zn": -0.65, "C": -1.89, "S": -1.26}, "charges_of_unlike_sites_e": {"Nb1": 1.54, "Nb2": 1.31}, "mean_basin_volumes_Å3": {"Nb": 13.1, "Zn": 19.5, "C": 11.5, "S": 17.9}}, "ground_state": {"method": "r²SCAN", "program": "our DFT code", "energy_above_hull_meV_per_atom": 52, "magnetic_order": "none"}, "run_times": {"this_property": ["Our DFT code, r²SCAN single point with Bader charges (8 atoms, 900 k-points): 29 s on 4 vCPUs (AMD EPYC)."]}}